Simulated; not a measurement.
{"formula": "DyHfF7", "space_group": "P2_1", "property": "band gap", "method": {"name": "HSE06, without phonons or spin–orbit coupling, but for the values that name the coupling", "program": "our DFT code", "known_error": "In our tests on 19 halides to which it gave over 6 eV, HSE06 was 2 eV narrower than the measured gap on average."}, "notes": ["Real 4f levels can lie within the gap, and absorb light below it.", "Coordinates of k are in the reciprocal axes of the conventional cell.", "The remaining notes are on the crystal's structure and ground state.", "Dy is calculated as trivalent, with its 4f electrons held in the core, so their moment and levels are left out. Its PAW file is pslibrary's, regenerated with an added f projector that was set by agreement with VASP.", "The ground state's values with spin–orbit coupling are our DFT code's without it, plus the changes that VASP finds in r²SCAN, since our DFT code can't add it with our PAW files that hold 4f electrons in the core."], "values": {"band_gap_eV": 9.2, "gap_type": "indirect, but nearly direct", "valence_top_at": "zone-boundary point k = (0.5, 0, −0.5)", "conduction_bottom_at": "Γ", "least_direct_gap_eV": 9.21, "least_direct_gap_at": "Γ", "band_gap_with_spin_orbit_eV": 9.12, "least_direct_gap_with_spin_orbit_eV": 9.13}, "structure": {"cell": {"a": 6.015, "b": 5.732, "c": 8.179, "beta": 102.95}, "sites": [["Dy", "2a", 0.1532, 0, 0.1872], ["Hf", "2a", 0.3149, 0.9921, 0.7258], ["F", "2a", 0.0414, 0.2968, 0.0193], ["F", "2a", 0.0673, 0.2299, 0.7089], ["F", "2a", 0.0992, 0.7212, 0.709], ["F", "2a", 0.2658, 0.998, 0.4763], ["F", "2a", 0.3619, 0.9893, 0.9754], ["F", "2a", 0.4403, 0.2526, 0.2654], ["F", "2a", 0.434, 0.7296, 0.2545]], "relaxed_in": "r²SCAN", "starting_structure": "a calculated one from the Materials Project"}, "ground_state": {"method": "r²SCAN", "program": "our DFT code", "energy_above_hull_meV_per_atom": 15, "band_gap_eV": 7.62, "band_gap_with_spin_orbit_eV": 7.54, "magnetic_order_without_4f_moments": "none"}, "notes_on_the_results": {"notes": ["The gap with spin–orbit coupling is HSE06's, less the 0.08 eV that the coupling takes from the gap in VASP's r²SCAN on this structure. That is only an estimate. The least direct gap with it is estimated in the same way. The coupling can't be added in our DFT code, since our PAW files with 4f electrons in the core are only scalar-relativistic."]}, "run_times": {"this_property": ["Our DFT code, HSE06 single point with band energies (18 atoms, 18 k-points, bands at 7 k-points): 3.4 min on 16 vCPUs (Intel Xeon)."]}}